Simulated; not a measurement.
{"step": "Ti(HN(CH3)2)(NH2)* → Ti(NH2)* + HN(CH3)2*", "face": "TiN(100)", "about": "Part of a network of reactions for the thermal atomic layer deposition of TiN on itself. The slab was cut from the crystal at rev-vdW-DF2's lattice (a = 4.230 Å), and is 6.4 Å thick, with its lowest 50% of atoms held and N and Ti outermost. In rev-vdW-DF2 it had the lowest surface energy of 6 endings with the film's own formula, of 6 low-index faces that aren't polar, each in its smallest cell. In rev-vdW-DF2's tests of this slab with Cl, CO and an adatom, a finer k-mesh than the energies' moved an energy of adsorption by up to 0.03 eV (1.4%), a wider cell (where the site was the same) by 0.010 eV (0.5%), and more held layers by 0.12 eV (6.2%), where the percentages are of those energies' mean size. Its low work function can bring the program's warning of density in the vacuum, but 7.5 Å more vacuum moved the energies of NH₃, NH₂ and Br by under 0.001 eV (0.1% of their binding). Vibrations are taken on a rigid slab, so by the reduced mass the stretch of a bond to one of its N, other than H's, can be a quarter or more too low.", "method": "Plane-wave PAW DFT in our DFT code. rev-vdW-DF2 made the structures and vibrations, from starts that learned potentials proposed, and r²SCAN+rVV10, optB88-vdW and RPBE are single points on those structures. optB88-vdW is close kin to rev-vdW-DF2, so their agreement shows little, and RPBE has no dispersion, so it binds large fragments too weakly. A star marks what is adsorbed. Each fragment is alone in its cell on a clean face, where a film that grows is crowded and rough. Energies are electronic, with no zero-point energy unless they say so. The slab is Ti48N48, with its lowest 48 atoms held, in a cell of 1.07 nm² by 25 Å, with a dipole correction. Its k-mesh is 2×2 shifted for structures and 3×3 for energies, which are extrapolated from a Gaussian smearing of 0.2 eV. Each energy had a search for lower electronic states. rev-vdW-DF2's also tested for a magnet, and the other methods have spin only where it found one. Wavenumbers are with the slab held still, so by the reduced mass the stretch of a bond to one of its atoms is too low, by up to about half where that atom is much the lighter. Reactants and products are each at their lowest found, and apart, from runs that aren't among those timed here. Atoms count as bonded within 1.22 times the sum of their covalent radii plus 0.1 Å, and hollows of different stacking aren't told apart.", "search": "The learned potential PET-MAD began 18 scans and 40 guesses with the bonds half made, and refined the lowest, which it also tried at 24 other places. Another learned potential climbed from 32 copies of the lowest tops. DFT tried 2 of the lowest paths, and a lower one may exist. Moves between sites and conformers are taken to be faster than the step. One calculator jumped between all these structures, which is the likely cause of any warning on its trajectory's energy.", "known_errors": ["Against 15 barriers of small molecules on Ru, Rh, Ir and NiAl, derived from measurements (three are those of functionals that match molecular beams, one of them RPBE), the mean absolute error was 0.41 eV (46% of the mean size) in rev-vdW-DF2, 0.50 (55%) in r²SCAN+rVV10, 0.35 (39%) in optB88-vdW and 0.16 (18%) in RPBE. On average rev-vdW-DF2 put the 7 from the gas 0.56 eV (77%) too low, the 5 splittings on the surface 0.29 eV (31%) too low and the 3 recombinations 0.28 eV (22%) too high. In rev-vdW-DF2, 29 differences between them of over 0.2 eV (0.87 on average) were 58% off, and 86% had the right sign. So rev-vdW-DF2 missed our pass mark (0.2 eV and 25%, with differences under 50% off and 85% right in sign). RPBE met it. Trends between faces are barely tested. No measured case had a halogen, a precursor or a large ligand, or was on Mo or a silicide.", "In all 26 whole reactions that were checked against tabulated enthalpies (of metal halides, carbonyls and RuO₄), all four methods put the way from the gaseous precursor to the film too far uphill, by a mean 1.6 to 1.9 eV a molecule (47% to 57% of the mean size). Their spread doesn't show this error, and how it's shared among the steps is unknown.", "A random 162 steps were searched again on PET-MAD alone, about three times as hard and from another seed. In rev-vdW-DF2 its top was over 0.1 eV lower (about 14% of a typical barrier) in 24, and that much higher in 11. Only 10 of the lower ones were converged saddles that lead to the products, and those were at most 0.5 eV lower.", "As a test of the program alone, VASP made r²SCAN+rVV10 single points on the same structures for 1099 steps of smaller fragments without spin. Its barriers differed from our DFT code's by a mean 0.004 eV (0.6% of their mean size), and by at most 0.03."], "outcome": "The top is a saddle that was converged on DFT's forces, with a negative curvature along its mode. DFT relaxations from its two sides gave the structures before and after it. Those could stop at 0.05 eV/Å, so either may be a shelf and no true minimum.", "top_above_the_reactants_eV": {"rev-vdW-DF2": 0.98, "r²SCAN+rVV10": 0.98, "optB88-vdW": 0.97, "RPBE": 1.01, "range": "0.04 eV, 4% of their mean size (0.01 eV without RPBE)"}, "reaction_energy_eV": {"rev-vdW-DF2": 0.41, "r²SCAN+rVV10": 0.22, "optB88-vdW": 0.37, "RPBE": 0.54, "range": "0.32 eV, 83% of their mean size (0.19 eV without RPBE)", "signs": "agree"}, "rates": {"about": "By transition-state theory, at kT/h over the highest in free energy of the top and the two sides, with no tunnelling, diffusion or count of equivalent paths. Where two fragments meet, a constant is per site, and is to be multiplied by both coverages. The adsorbate's atoms vibrate harmonically on a rigid slab, with imaginary modes and those under 50 cm⁻¹ raised to that, which understates the entropy of what is loosely bound.", "°C": [200, 300, 400], "forward": {"rev-vdW-DF2_zero_point_change_to_the_top_eV": -0.06, "rev-vdW-DF2_prefactor_over_the_top_at_300_°C_per_s": "2.7e+12", "log10_rate_constant_per_s": {"rev-vdW-DF2": [2.6, 4.3, 5.6], "r²SCAN+rVV10": [2.6, 4.4, 5.6], "optB88-vdW": [2.7, 4.4, 5.6], "RPBE": [2.3, 4.1, 5.3], "range": [0.4, 0.3, 0.3], "range_without_RPBE": [0.1, 0.1, 0.0]}}, "backward": {"rev-vdW-DF2_zero_point_change_to_the_top_eV": -0.08, "rev-vdW-DF2_prefactor_over_the_top_at_300_°C_per_s": "6.6e+12", "log10_rate_constant_per_s": {"rev-vdW-DF2": [7.5, 8.5, 9.1], "r²SCAN+rVV10": [5.6, 6.8, 7.8], "optB88-vdW": [7.2, 8.2, 8.9], "RPBE": [8.6, 9.3, 9.9], "range": [3.0, 2.5, 2.1], "range_without_RPBE": [1.9, 1.7, 1.3]}}}, "in_rev-vdW-DF2": {"apart": {"Ti(HN(CH3)2)(NH2)*": "Ti to 1 N and 4 Ti; N to 1 Ti", "Ti(NH2)*": "Ti to 1 N and 4 Ti; N to 1 Ti", "HN(CH3)2*": "N to 1 Ti"}, "along_the_path": {"before": {"eV_against_the_top_on_the_structures_mesh": -0.98, "parting_Ti1–N6_Å": 2.23, "bonded": "Ti to 1 N and 4 Ti; N to 1 Ti"}, "top": {"eV_against_the_top_on_the_structures_mesh": 0.0, "parting_Ti1–N6_Å": 3.54, "bonded": "Ti to 1 N and 4 Ti; N to 1 Ti"}, "after": {"eV_against_the_top_on_the_structures_mesh": -0.56, "parting_Ti1–N6_Å": 5.02, "bonded": "Ti to 1 N and 4 Ti; N to 1 Ti (×2)"}}, "at_the_top": {"bonds_to_the_slab_Å": {"Ti1–N(s)": [1.89], "Ti1–Ti(s)": [2.85, 2.9, 3.02, 3.04], "N12–Ti(s)": [2.24]}, "own_bonds_Å": {"C2–N6": 1.46, "Ti1–C8": 2.49, "N6–C8": 1.45, "Ti1–H9": 2.08, "Ti1–H10": 2.12, "Ti1–N12": 2.0}, "bader_charge_e": 0.25, "bader_charges_e": {"Ti1": 1.02, "C2": 0.34, "N6": -0.97, "C8": 0.24, "N12": -1.3}, "work_function_eV": {"clean": 3.17, "with_it": 2.42}, "d_band_centre_of_the_bonded_atoms_when_clean_eV": 0.79, "largest_move_of_a_slab_atom_Å": 0.14, "wavenumbers_cm-1": "76i 54 71 73 103 122 131 146 176 243 282 321 355 433 520 541 552 558 708 932 1034 1073 1118 1143 1265 1325 1396 1403 1427 1433 1435 1457 1536 2522 2610 2839 2861 2954 3003 3334 3390 3427", "structure_Å": "Ti1 0.00 0.00 1.89; C2 4.22 0.90 3.45; H3 3.87 1.88 3.07; H4 4.23 0.94 4.55; H5 5.26 0.77 3.09; N6 3.39 -0.15 2.89; H7 3.78 -1.08 3.07; C8 2.01 -0.11 3.35; H9 1.50 -1.02 2.91; H10 1.57 0.87 3.01; H11 1.88 -0.14 4.45; N12 -1.96 -0.26 2.20; H13 -2.29 -1.15 2.58; H14 -2.54 0.51 2.56; Ti(s) -0.39 2.28 -0.08; Ti(s) -2.14 -0.29 -0.04; Ti(s) 0.44 -2.02 -0.08; Ti(s) 2.18 0.56 -0.13; N(s) 0.03 0.13 0.00"}}, "run_times": ["a search for a fragment's poses with the learned potential PET-MAD (110 atoms): 1,243 s on 16 vCPUs (Intel Xeon).", "a search for a step's saddles with the learned potential PET-MAD (110 atoms): 1,802 s on 16 vCPUs (AMD EPYC).", "rev-vdW-DF2 search for a saddle and its ends in our DFT code, with the learned potential PET-MAD choosing the steps, 3 runs (110 atoms): 304 to 1,260 s each on 16 vCPUs (AMD EPYC, Intel Xeon).", "rev-vdW-DF2 relaxation of a slab in our DFT code (96 atoms): 72 s on 16 vCPUs (Intel Xeon).", "rev-vdW-DF2 single point on a slab in our DFT code, with a search for lower electronic states, 3 runs (96 to 110 atoms): 53 to 1,228 s each on 16 vCPUs (AMD EPYC, Intel Xeon).", "r²SCAN+rVV10 single point on a slab in our DFT code, with a search for lower electronic states, 2 runs (96 to 110 atoms): 141 to 433 s each on 16 vCPUs (AMD EPYC, Intel Xeon).", "optB88-vdW single point on a slab in our DFT code, with a search for lower electronic states, 2 runs (96 to 110 atoms): 53 to 112 s each on 16 vCPUs (AMD EPYC, Intel Xeon).", "RPBE single point on a slab in our DFT code, with a search for lower electronic states, 2 runs (96 to 110 atoms): 49 to 125 s each on 16 vCPUs (AMD EPYC, Intel Xeon).", "searches for saddles and their ends with a learned potential, and not DFT (110 atoms): 25 s on one shared H100.", "rev-vdW-DF2 force constants of an adsorbate by finite differences in our DFT code, 3 runs (110 atoms): 399 to 1,509 s each on 16 vCPUs (AMD EPYC, Intel Xeon)."]}